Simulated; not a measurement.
{"formula": "CsNaCeF6", "space_group": "P-31c", "property": "electric field gradients and quadrupole couplings", "method": {"name": "r²SCAN", "program": "dft", "known_error": "In our tests on 74 crystals, 83 quadrupole couplings of various elements lay typically 10% from the measured ones, and within 25% four times in five, though small ones can be far off."}, "notes": ["The gradients are for atoms at rest. Vzz is the tensor's principal value of largest size. A coupling is the size of eQVzz/h, for the isotope's tabulated quadrupole moment Q (Stone, IAEA, INDC(NDS)-0833, 2021).", "Spin–orbit coupling is left out, which can move the gradients at and beside Ce. In our tests it moved some heavy elements' by next to nothing, and Bi's in Bi₂Se₃ by over half.", "The remaining notes are on the crystal's structure and ground state.", "The gap of a halide in r²SCAN is typically 25 to 35% too narrow, by our tests."], "structure": {"cell": {"a": 6.063, "c": 12.591}, "sites": [["Cs", "2b", 0, 0, 0], ["Na", "2c", "1/3", "2/3", 0.25], ["Ce", "2d", "2/3", "1/3", 0.25], ["F", "12i", 0.017, 0.3901, 0.6553]], "relaxed_in": "r²SCAN", "starting_structure": "a calculated one from the Alexandria database"}, "values": {"sites": {"Cs": {"Vzz_1e21_V_per_m2": -3.45, "asymmetry": 0.0, "isotope": "133Cs", "quadrupole_coupling_size_MHz": 0.286, "highest_NQR_line_MHz": 0.061}, "Na": {"Vzz_1e21_V_per_m2": 0.2, "asymmetry": 0.0, "Vzz_axis": "along c", "isotope": "23Na", "quadrupole_coupling_size_MHz": 0.503, "highest_NQR_line_MHz": 0.252}, "Ce": {"Vzz_1e21_V_per_m2": 6.75, "asymmetry": 0.0}, "F": {"Vzz_1e21_V_per_m2": 2.16, "asymmetry": 0.03}}}, "ground_state": {"method": "r²SCAN", "program": "dft", "energy_above_hull_meV_per_atom": 48, "magnetic_order": "none"}, "run_times": {"this_property": ["r²SCAN single point with electric field gradients (18 atoms, 108 k-points): 60 s on 4 vCPUs (Intel Xeon)."]}}